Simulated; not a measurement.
{"formula": "LiInSiO4", "space_group": "Pnma", "property": "elastic stiffness", "method": {"name": "r²SCAN, from the stresses under strains of about 1% with the atoms relaxed, at 0 K", "program": "dft", "known_error": "In our tests of r²SCAN on semiconductors and insulators without moments, the bulk modulus was typically 6% from the measured one (167 crystals), and the shear modulus 4%, mostly too high (57)."}, "notes": ["The constants are the independent ones, in Voigt's notation, with x along a and y in the plane of a and b.", "The first three moduli are a polycrystal's, as Hill's means of Reuss's and Voigt's bounds, and they give the sound speeds and the Debye temperature. The hydrostatic bulk modulus is a single crystal's, in the limit of zero pressure. The minimum conductivity is Cahill's estimate of what vibrations alone would carry in the same solid fully disordered, at high temperature, and isn't the crystal's.", "An elastically stable crystal can still have unstable vibrations.", "The remaining notes are on the crystal's structure and ground state.", "The gap in r²SCAN is typically 20 to 30% too narrow, by our tests."], "values": {"bulk_modulus_GPa": 112, "shear_modulus_GPa": 63.8, "young_modulus_GPa": 161, "poisson_ratio": 0.26, "elastically_stable": true, "elastic_constants_GPa": {"C11": 200, "C12": 74.3, "C13": 63.8, "C22": 210, "C23": 56.3, "C33": 213, "C44": 51.5, "C55": 65.4, "C66": 62.4}, "density_g_per_cm3": 4.6, "hydrostatic_bulk_modulus_GPa": 112, "bulk_modulus_bounds_GPa": [112, 112], "shear_modulus_bounds_GPa": [63.2, 64.4], "universal_anisotropy_index": 0.09, "bulk_over_shear_modulus": 1.76, "young_moduli_along_x_y_z_GPa": [164, 176, 187], "linear_compressibilities_along_x_y_z_per_TPa": [2.96, 2.91, 3.04], "longitudinal_sound_speed_km_per_s": 6.55, "transverse_sound_speed_km_per_s": 3.72, "mean_sound_speed_km_per_s": 4.14, "debye_temperature_K": 554, "minimum_lattice_thermal_conductivity_W_per_m_K": 1.6}, "structure": {"cell": {"a": 10.493, "b": 6.073, "c": 4.846}, "sites": [["Li", "4a", 0, 0, 0], ["In", "4c", 0.2246, 0.25, 0.4768], ["Si", "4c", 0.4119, 0.25, 0.922], ["O", "4c", 0.0543, 0.25, 0.7079], ["O", "4c", 0.4031, 0.25, 0.2531], ["O", "8d", 0.1626, 0.5414, 0.2703]], "relaxed_in": "r²SCAN", "starting_structure": "a measured one from the Crystallography Open Database"}, "ground_state": {"method": "r²SCAN", "program": "dft", "energy_above_hull_meV_per_atom": 0, "magnetic_order": "none"}, "run_times": {"this_property": ["r²SCAN relaxation in a fixed cell for the elastic constants, 7 runs (28 atoms, 72 k-points): from 25 s (1 step) to 2.5 min (5 steps) on 4 vCPUs, summing to 6.8 min."]}}